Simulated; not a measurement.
{"formula": "Fe3Sb2O4Br4", "space_group": "Cmce", "property": "orbital make-up of the electronic states", "method": {"name": "r²SCAN+U+rVV10 (U = 2.5 eV on Fe), with Löwdin's projections of the states", "program": "our DFT code", "known_error": "In our tests on eleven compounds of Cr to Ni, VASP's U, which acts on other orbitals than our DFT code's, gave the d states 1 to 9 points more of the valence edge, in one made the lowest empty state another band's, and moved the d states' centre up by up to 0.4 eV and the anion's p down by up to 0.6 in the five where those were compared, while another choice of orbitals often changes a share by 10 to 60% of itself."}, "notes": ["Our DFT code projects the states on free atoms' orbitals, made orthogonal by Löwdin's method, and our own script averages over energy, so counts and shares are approximate.", "A shell's centre is the mean energy of the middle 80% of its filled states, over all its element's atoms, and its marks are the means around their 10% and 90% points. Its count includes its share of the bonds, so a formally empty shell has one too.", "What a shell has below the lowest energy that is counted, as in the 2s bands of N, O and F, is left out, so its count can be short.", "Energies are from the valence-band top, and states are counted down to −12 eV, or −17 for Sb 5s. A shell may have gaps between its marks, so its centre is a mean and needn't be a level. Weight in a distant band can pull a mark far out, and the centre too.", "The U lowers the filled states of the shell that it acts on and raises the empty ones, so these figures depend on its size.", "The shares of the highest filled and the lowest empty state are means over any states that are degenerate with them. Those within 0.3 eV can differ, since a flatter band nearby can outweigh that state.", "The rest of the states lies in shells that aren't named, such as most elements' outer s, or in no orbital, as between the atoms. Most metals' empty p shells aren't projected on, so their neighbours' counts and shares take in part of that weight.", "These states are calculated without spin–orbit coupling, which would split Br 4p and Sb 5p.", "The remaining notes are on the crystal's structure and ground state.", "In our tests on oxides, the gap in r²SCAN with a U missed measured ones by 0.5 eV on average, and was about as often too wide as too narrow.", "r²SCAN+U+rVV10 can choose the wrong magnetic order, or give one to a crystal that really has none."], "caution": "The crystal's structure or ground state is in some doubt; see the notes after the results.", "values": {"filled_shells": {"Fe 3d": {"electrons_per_atom": 6.2, "centre_eV": -3.23, "lower_mark_eV": -5.5, "upper_mark_eV": -0.3}, "Sb 5s": {"electrons_per_atom": 1.6, "centre_eV": -6.76, "lower_mark_eV": -9.7, "upper_mark_eV": -1.2}, "Sb 5p": {"electrons_per_atom": 1.5, "centre_eV": -4.08, "lower_mark_eV": -6.2, "upper_mark_eV": -1.3}, "O 2p": {"electrons_per_atom": 5.1, "centre_eV": -4.03, "lower_mark_eV": -7.3, "upper_mark_eV": -1.6}, "Br 4p": {"electrons_per_atom": 5.6, "centre_eV": -2.07, "lower_mark_eV": -4.0, "upper_mark_eV": -0.8}}, "shares_within_0.3_eV_of_the_valence_band_top_percent": {"Fe 3d": 77, "Br 4p": 16, "O 2p": 4, "Sb 5p": 1, "Sb 5s": 1, "the rest": 1}, "shares_within_0.3_eV_of_the_conduction_band_bottom_percent": {"Sb 5p": 68, "Fe 3d": 8, "Br 4p": 6, "O 2p": 5, "the rest": 13}, "shares_of_the_highest_filled_state_percent": {"Fe 3d": 79, "Br 4p": 14, "O 2p": 4, "Sb 5s": 1, "Sb 5p": 1, "the rest": 2}, "shares_of_the_lowest_empty_state_percent": {"Sb 5p": 67, "Fe 3d": 12, "Br 4p": 5, "O 2p": 4, "the rest": 13}}, "structure": {"cell": {"a": 6.302, "b": 12.322, "c": 14.526}, "sites": [["Fe", "4a", 0, 0, 0], ["Fe", "8e", 0.25, 0.012, 0.25], ["Sb", "8f", 0, 0.1144, 0.4458], ["O", "8d", 0.3052, 0, 0], ["O", "8f", 0, 0.0417, 0.3262], ["Br", "8f", 0, 0.1255, 0.8395], ["Br", "8f", 0, 0.1669, 0.122]], "relaxed_in": "r²SCAN+U+rVV10 (U = 2.5 eV on Fe)", "starting_structure": "a measured one from the Crystallography Open Database"}, "ground_state": {"method": "r²SCAN+U+rVV10", "program": "our DFT code", "energy_above_hull_meV_per_atom": 0, "magnetic_order": "antiferromagnetic"}, "notes_on_the_results": {"notes": ["The remaining notes are on the crystal's structure and ground state.", "The electrons with a U may settle in several states, and this is the lowest that a search found in this cell."]}, "run_times": {"this_property": ["Our DFT code, r²SCAN+U+rVV10 single point with density of states (26 atoms, 75 k-points, 400-point k-mesh for the density of states, spin-polarised): 12 min on 16 vCPUs (AMD EPYC)."]}}